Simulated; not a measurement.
{"formula": "C14H12BBrN2O2", "space_group": "C2/m", "property": "electric field gradients and quadrupole couplings", "method": {"name": "r²SCAN+rVV10", "program": "dft", "known_error": "In our tests on 74 crystals, 83 quadrupole couplings of various elements lay typically 10% from the measured ones, and within 25% four times in five, though small ones can be far off."}, "notes": ["The gradients are for atoms at rest. Vzz is the tensor's principal value of largest size. A coupling is the size of eQVzz/h, for the isotope's tabulated quadrupole moment Q (Stone, IAEA, INDC(NDS)-0833, 2021). A site's number counts its element's sites in the structure's order.", "Our tests had no ²H, and no ¹⁴N in a molecule. Where water or a CH₃, NH₃ or NH₄ group turns, a measured coupling is an average, and can be far smaller.", "The remaining notes are on the crystal's structure and ground state.", "In a crystal of molecules, the gap in r²SCAN+rVV10 was typically 35 to 45% narrower than by G₀W₀ in our tests."], "caution": "The crystal's structure or ground state is in some doubt; see the notes after the results.", "structure": {"cell": {"a": 11.872, "b": 11.597, "c": 9.624, "beta": 97.75}, "sites": [["C", "4i", 0.0744, 0, 0.2242], ["C", "4i", 0.1228, 0, 0.0968], ["C", "4i", 0.2908, 0, 0.5711], ["C", "4i", 0.3742, 0, 0.3142], ["C", "8j", 0.0514, 0.1075, 0.2828], ["C", "8j", 0.0768, 0.2066, 0.2163], ["C", "8j", 0.1243, 0.1977, 0.0905], ["C", "8j", 0.1463, 0.3952, 0.6243], ["C", "8j", 0.1878, 0.3969, 0.4959], ["H", "8j", 0.0133, 0.1099, 0.3791], ["H", "8j", 0.0616, 0.2912, 0.2571], ["H", "8j", 0.1332, 0.3143, 0.6763], ["H", "8j", 0.1438, 0.2756, 0.0357], ["H", "8j", 0.195, 0.0986, 0.8665], ["H", "8j", 0.2045, 0.316, 0.4461], ["B", "4i", 0.2434, 0, 0.716], ["O", "8j", 0.2231, 0.104, 0.7739], ["N", "8j", 0.1464, 0.099, 0.0319], ["Br", "4i", 0.4313, 0, 0.1383]], "relaxed_in": "r²SCAN+rVV10", "starting_structure": "a measured one from the Crystallography Open Database"}, "values": {"sites": {"C1": {"Vzz_1e21_V_per_m2": 2.59, "asymmetry": 0.12}, "C2": {"Vzz_1e21_V_per_m2": 2.13, "asymmetry": 0.51}, "C3": {"Vzz_1e21_V_per_m2": 3.78, "asymmetry": 0.5}, "C4": {"Vzz_1e21_V_per_m2": -3.7, "asymmetry": 0.66}, "C5": {"Vzz_1e21_V_per_m2": 3.58, "asymmetry": 0.28}, "C6": {"Vzz_1e21_V_per_m2": 2.92, "asymmetry": 0.15}, "C7": {"Vzz_1e21_V_per_m2": 3.63, "asymmetry": 0.48}, "C8": {"Vzz_1e21_V_per_m2": 2.54, "asymmetry": 0.29}, "C9": {"Vzz_1e21_V_per_m2": 3.32, "asymmetry": 0.16}, "H1": {"Vzz_1e21_V_per_m2": 2.89, "asymmetry": 0.06, "isotope": "2H", "quadrupole_coupling_size_MHz": 0.2, "highest_NQR_line_MHz": 0.153}, "H2": {"Vzz_1e21_V_per_m2": 2.88, "asymmetry": 0.06, "isotope": "2H", "quadrupole_coupling_size_MHz": 0.199, "highest_NQR_line_MHz": 0.152}, "H3": {"Vzz_1e21_V_per_m2": 2.83, "asymmetry": 0.07, "isotope": "2H", "quadrupole_coupling_size_MHz": 0.195, "highest_NQR_line_MHz": 0.15}, "H4": {"Vzz_1e21_V_per_m2": 2.75, "asymmetry": 0.06, "isotope": "2H", "quadrupole_coupling_size_MHz": 0.19, "highest_NQR_line_MHz": 0.146}, "H5": {"Vzz_1e21_V_per_m2": 2.83, "asymmetry": 0.09, "isotope": "2H", "quadrupole_coupling_size_MHz": 0.196, "highest_NQR_line_MHz": 0.151}, "H6": {"Vzz_1e21_V_per_m2": 2.86, "asymmetry": 0.04, "isotope": "2H", "quadrupole_coupling_size_MHz": 0.198, "highest_NQR_line_MHz": 0.15}, "B": {"Vzz_1e21_V_per_m2": 2.98, "asymmetry": 0.33, "isotope": "11B", "quadrupole_coupling_size_MHz": 2.93, "highest_NQR_line_MHz": 1.49}, "O": {"Vzz_1e21_V_per_m2": 9.4, "asymmetry": 0.09, "isotope": "17O", "quadrupole_coupling_size_MHz": 5.82, "highest_NQR_line_MHz": 1.74}, "N": {"Vzz_1e21_V_per_m2": -8.23, "asymmetry": 0.18, "isotope": "14N", "quadrupole_coupling_size_MHz": 4.07, "highest_NQR_line_MHz": 3.23}, "Br": {"Vzz_1e21_V_per_m2": 71.9, "asymmetry": 0.07, "Vzz_axis": "towards a neighbouring C", "isotope": "79Br", "quadrupole_coupling_size_MHz": 537, "highest_NQR_line_MHz": 269}}}, "ground_state": {"method": "r²SCAN+rVV10", "program": "dft", "energy_above_hull_meV_per_atom": 248, "magnetic_order": "none"}, "notes_on_the_results": {"notes": ["By Löwdin's projections, Br's p orbital along the axis of Vzz holds 1.22 electrons, and the two across it 1.94 each on average. These counts move charge from anions to cations, so they compare only between sites with like neighbours, and to about 0.03 electron. In our tests such counts followed large changes of a gradient, but not always those of about 10%.", "The remaining notes are on the crystal's structure and ground state.", "Its volume ends 8% smaller and its cell's a ends 6% shorter than in the measured structure from which it began. The calculation leaves out thermal and zero-point expansion."]}, "run_times": {"this_property": ["r²SCAN+rVV10 single point with electric field gradients (64 atoms, 75 k-points): 21 s on 16 vCPUs (Intel Xeon).", "r²SCAN+rVV10 single point (64 atoms, 75 k-points): 57 s on 16 vCPUs (Intel Xeon).", "Together these used 21 vCPU-minutes."]}}